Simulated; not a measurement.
{"formula": "YNiB4", "space_group": "I4/mmm", "property": "shifts of the vibrations at Γ with pressure", "method": {"name": "harmonic modes at Γ, from force constants by perturbation theory in r²SCAN, in cells with 2% less and more volume, with the shape and atoms relaxed", "program": "The DFT code, with our own scripts for the modes and their slopes", "known_error": "In our only test on a metal, Sb, the slope was nearly twice the measured one, while in 14 insulators without moments, half of 62 measured slopes, all under 10 cm⁻¹ per GPa, were met within 0.4."}, "notes": ["A Grüneisen parameter is −d ln ν/d ln V, and a slope is that times the frequency over the bulk modulus, both at zero pressure and 0 K.", "In our tests, two codes' Grüneisen parameters differed by up to 0.15 for lines above 170 cm⁻¹, and mostly by up to 0.4 for those from 90 to 150, and none under 90 was compared. For a line near 90 cm⁻¹ that pressure softens fast, they were −5.9 and −4.4.", "In our tests on 20 non-magnetic metals in r²SCAN, 1.5 times the k-points along each axis changed the highest line's Grüneisen parameter by 3% or less in 18, and by 10 and 14% in the other two.", "The k-points can move a metal's low modes far: in our tests a denser mesh raised one by half in one metal, and made a large imaginary one real in another."], "caution": "Some of these results are doubtful; see the notes after them.", "structure": {"cell": {"a": 7.511, "c": 8.508}, "sites": [["Y", "4d", 0, 0.5, 0.25], ["Y", "4e", 0, 0, 0.2962], ["Ni", "8i", 0.2274, 0, 0], ["B", "16l", 0.2237, 0.3881, 0], ["B", "16m", 0.233, 0.233, 0.1524]], "relaxed_in": "r²SCAN", "starting_structure": "a calculated one from the Materials Project"}, "values": {"highest_mode_slope_cm-1_per_GPa": 7.7, "highest_mode_gruneisen_parameter": 1.33, "least_gruneisen_parameter_of_modes_from_50_cm-1": 0.58, "modes": [{"frequency_cm-1": 148, "symmetry": "Eg", "allowed_in": "Raman", "gruneisen_parameter": 2.3, "slope_cm-1_per_GPa": 1.8, "kinetic_energy_and_motion": "Y 97%"}, {"frequency_cm-1": 149, "symmetry": "B1g", "allowed_in": "Raman", "gruneisen_parameter": 1.6, "slope_cm-1_per_GPa": 1.2, "kinetic_energy_and_motion": "Y 80%, Ni 19%"}, {"frequency_cm-1": 155, "symmetry": "A2u", "allowed_in": "infrared", "gruneisen_parameter": 1.9, "slope_cm-1_per_GPa": 1.5, "kinetic_energy_and_motion": "Y 91%"}, {"frequency_cm-1": 164, "symmetry": "Eg", "allowed_in": "Raman", "gruneisen_parameter": 1.9, "slope_cm-1_per_GPa": 1.6, "kinetic_energy_and_motion": "Y 76%, Ni 23%"}, {"frequency_cm-1": 167, "symmetry": "Eu", "allowed_in": "infrared", "gruneisen_parameter": 1.9, "slope_cm-1_per_GPa": 1.6, "kinetic_energy_and_motion": "Y 91%"}, {"frequency_cm-1": 172, "symmetry": "A1g", "allowed_in": "Raman", "gruneisen_parameter": 1.88, "slope_cm-1_per_GPa": 1.6, "kinetic_energy_and_motion": "Y 99%"}, {"frequency_cm-1": 177, "symmetry": "B1g", "allowed_in": "Raman", "gruneisen_parameter": 0.61, "slope_cm-1_per_GPa": 0.6, "kinetic_energy_and_motion": "Ni 70%, Y 19%"}, {"frequency_cm-1": 185, "symmetry": "B2u", "allowed_in": "neither Raman nor infrared", "gruneisen_parameter": 1.11, "slope_cm-1_per_GPa": 1.1, "kinetic_energy_and_motion": "Ni 97%"}, {"frequency_cm-1": 187, "symmetry": "A2u", "allowed_in": "infrared", "gruneisen_parameter": 1.54, "slope_cm-1_per_GPa": 1.5, "kinetic_energy_and_motion": "Y 50%, Ni 44%"}, {"frequency_cm-1": 191, "symmetry": "Eu", "allowed_in": "infrared", "gruneisen_parameter": 1.92, "slope_cm-1_per_GPa": 1.9, "kinetic_energy_and_motion": "Y 59%, Ni 35%"}, {"frequency_cm-1": 206, "symmetry": "Eg", "allowed_in": "Raman", "gruneisen_parameter": 1.79, "slope_cm-1_per_GPa": 1.9, "kinetic_energy_and_motion": "Ni 73%, Y 27%"}, {"frequency_cm-1": 252, "symmetry": "A2g", "allowed_in": "neither Raman nor infrared", "gruneisen_parameter": 1.43, "slope_cm-1_per_GPa": 1.9, "kinetic_energy_and_motion": "Ni 89%"}, {"frequency_cm-1": 263, "symmetry": "B2g", "allowed_in": "Raman", "gruneisen_parameter": 1.69, "slope_cm-1_per_GPa": 2.3, "kinetic_energy_and_motion": "Ni 77%, B 23%"}, {"frequency_cm-1": 272, "symmetry": "A1g", "allowed_in": "Raman", "gruneisen_parameter": 1.87, "slope_cm-1_per_GPa": 2.6, "kinetic_energy_and_motion": "Ni 97%"}, {"frequency_cm-1": 289, "symmetry": "A2u", "allowed_in": "infrared", "gruneisen_parameter": 1.48, "slope_cm-1_per_GPa": 2.2, "kinetic_energy_and_motion": "B 79%"}, {"frequency_cm-1": 294, "symmetry": "Eu", "allowed_in": "infrared", "gruneisen_parameter": 1.48, "slope_cm-1_per_GPa": 2.2, "kinetic_energy_and_motion": "Ni 88%"}, {"frequency_cm-1": 328, "symmetry": "B2u", "allowed_in": "neither Raman nor infrared", "gruneisen_parameter": 1.16, "slope_cm-1_per_GPa": 1.9, "kinetic_energy_and_motion": "B 97%"}, {"frequency_cm-1": 342, "symmetry": "B1u", "allowed_in": "neither Raman nor infrared", "gruneisen_parameter": 1.67, "slope_cm-1_per_GPa": 2.9, "kinetic_energy_and_motion": "B 100%"}, {"frequency_cm-1": 393, "symmetry": "A2u", "allowed_in": "infrared", "gruneisen_parameter": 1.87, "slope_cm-1_per_GPa": 3.8, "kinetic_energy_and_motion": "B 91%"}, {"frequency_cm-1": 399, "symmetry": "Eu", "allowed_in": "infrared", "gruneisen_parameter": 1.92, "slope_cm-1_per_GPa": 3.9, "kinetic_energy_and_motion": "B 67%, Ni 31%"}, {"frequency_cm-1": 404, "symmetry": "B1g", "allowed_in": "Raman", "gruneisen_parameter": 1.58, "slope_cm-1_per_GPa": 3.3, "kinetic_energy_and_motion": "B 89%"}, {"frequency_cm-1": 408, "symmetry": "A2g", "allowed_in": "neither Raman nor infrared", "gruneisen_parameter": 0.93, "slope_cm-1_per_GPa": 1.9, "kinetic_energy_and_motion": "B 91%"}, {"frequency_cm-1": 433, "symmetry": "Eu", "allowed_in": "infrared", "gruneisen_parameter": 1.32, "slope_cm-1_per_GPa": 2.9, "kinetic_energy_and_motion": "B 97%"}, {"frequency_cm-1": 435, "symmetry": "A1u", "allowed_in": "neither Raman nor infrared", "gruneisen_parameter": 0.89, "slope_cm-1_per_GPa": 2.0, "kinetic_energy_and_motion": "B 100%"}, {"frequency_cm-1": 441, "symmetry": "B1u", "allowed_in": "neither Raman nor infrared", "gruneisen_parameter": 0.88, "slope_cm-1_per_GPa": 2.0, "kinetic_energy_and_motion": "B 100%"}, {"frequency_cm-1": 481, "symmetry": "Eu", "allowed_in": "infrared", "gruneisen_parameter": 1.22, "slope_cm-1_per_GPa": 3.0, "kinetic_energy_and_motion": "B 95%"}, {"frequency_cm-1": 483, "symmetry": "Eg", "allowed_in": "Raman", "gruneisen_parameter": 0.58, "slope_cm-1_per_GPa": 1.4, "kinetic_energy_and_motion": "B 100%"}, {"frequency_cm-1": 490, "symmetry": "B2g", "allowed_in": "Raman", "gruneisen_parameter": 1.39, "slope_cm-1_per_GPa": 3.5, "kinetic_energy_and_motion": "B 81%, Ni 19%"}, {"frequency_cm-1": 557, "symmetry": "Eg", "allowed_in": "Raman", "gruneisen_parameter": 0.83, "slope_cm-1_per_GPa": 2.4, "kinetic_energy_and_motion": "B 100%"}, {"frequency_cm-1": 576, "symmetry": "B1g", "allowed_in": "Raman", "gruneisen_parameter": 0.95, "slope_cm-1_per_GPa": 2.8, "kinetic_energy_and_motion": "B 100%"}, {"frequency_cm-1": 576, "symmetry": "B2g", "allowed_in": "Raman", "gruneisen_parameter": 1.07, "slope_cm-1_per_GPa": 3.1, "kinetic_energy_and_motion": "B 97%"}, {"frequency_cm-1": 578, "symmetry": "A1g", "allowed_in": "Raman", "gruneisen_parameter": 1.04, "slope_cm-1_per_GPa": 3.1, "kinetic_energy_and_motion": "B 100%"}, {"frequency_cm-1": 586, "symmetry": "A2g", "allowed_in": "neither Raman nor infrared", "gruneisen_parameter": 0.66, "slope_cm-1_per_GPa": 2.0, "kinetic_energy_and_motion": "B 99%"}, {"frequency_cm-1": 596, "symmetry": "Eu", "allowed_in": "infrared", "gruneisen_parameter": 0.97, "slope_cm-1_per_GPa": 3.0, "kinetic_energy_and_motion": "B 99%"}, {"frequency_cm-1": 608, "symmetry": "A1g", "allowed_in": "Raman", "gruneisen_parameter": 1.45, "slope_cm-1_per_GPa": 4.5, "kinetic_energy_and_motion": "B 98%"}, {"frequency_cm-1": 611, "symmetry": "Eg", "allowed_in": "Raman", "gruneisen_parameter": 1.21, "slope_cm-1_per_GPa": 3.8, "kinetic_energy_and_motion": "B 100%"}, {"frequency_cm-1": 640, "symmetry": "A1u", "allowed_in": "neither Raman nor infrared", "gruneisen_parameter": 1.06, "slope_cm-1_per_GPa": 3.5, "kinetic_energy_and_motion": "B 100%; stretches B–B"}, {"frequency_cm-1": 653, "symmetry": "Eg", "allowed_in": "Raman", "gruneisen_parameter": 1.08, "slope_cm-1_per_GPa": 3.6, "kinetic_energy_and_motion": "B 100%; stretches B–B"}, {"frequency_cm-1": 662, "symmetry": "B2u", "allowed_in": "neither Raman nor infrared", "gruneisen_parameter": 1.33, "slope_cm-1_per_GPa": 4.5, "kinetic_energy_and_motion": "B 100%; stretches B–B"}, {"frequency_cm-1": 679, "symmetry": "Eu", "allowed_in": "infrared", "gruneisen_parameter": 1.02, "slope_cm-1_per_GPa": 3.5, "kinetic_energy_and_motion": "B 99%; stretches B–B"}, {"frequency_cm-1": 764, "symmetry": "A2g", "allowed_in": "neither Raman nor infrared", "gruneisen_parameter": 0.94, "slope_cm-1_per_GPa": 3.7, "kinetic_energy_and_motion": "B 99%; stretches B–B"}, {"frequency_cm-1": 782, "symmetry": "B2g", "allowed_in": "Raman", "gruneisen_parameter": 1.2, "slope_cm-1_per_GPa": 4.8, "kinetic_energy_and_motion": "B 100%; stretches B–B"}, {"frequency_cm-1": 806, "symmetry": "Eu", "allowed_in": "infrared", "gruneisen_parameter": 1.12, "slope_cm-1_per_GPa": 4.6, "kinetic_energy_and_motion": "B 100%; stretches B–B"}, {"frequency_cm-1": 854, "symmetry": "A2u", "allowed_in": "infrared", "gruneisen_parameter": 0.99, "slope_cm-1_per_GPa": 4.3, "kinetic_energy_and_motion": "B 100%; stretches B–B"}, {"frequency_cm-1": 856, "symmetry": "B1u", "allowed_in": "neither Raman nor infrared", "gruneisen_parameter": 0.87, "slope_cm-1_per_GPa": 3.8, "kinetic_energy_and_motion": "B 100%; stretches B–B"}, {"frequency_cm-1": 922, "symmetry": "A1g", "allowed_in": "Raman", "gruneisen_parameter": 1.36, "slope_cm-1_per_GPa": 6.4, "kinetic_energy_and_motion": "B 100%; stretches B–B"}, {"frequency_cm-1": 978, "symmetry": "B1g", "allowed_in": "Raman", "gruneisen_parameter": 1.55, "slope_cm-1_per_GPa": 7.8, "kinetic_energy_and_motion": "B 100%; stretches B–B"}, {"frequency_cm-1": 978, "symmetry": "Eg", "allowed_in": "Raman", "gruneisen_parameter": 1.21, "slope_cm-1_per_GPa": 6.1, "kinetic_energy_and_motion": "B 100%; stretches B–B"}, {"frequency_cm-1": 1019, "symmetry": "B2g", "allowed_in": "Raman", "gruneisen_parameter": 1.11, "slope_cm-1_per_GPa": 5.8, "kinetic_energy_and_motion": "B 100%; stretches B–B"}, {"frequency_cm-1": 1047, "symmetry": "Eu", "allowed_in": "infrared", "gruneisen_parameter": 1.41, "slope_cm-1_per_GPa": 7.6, "kinetic_energy_and_motion": "B 100%; stretches B–B"}, {"frequency_cm-1": 1134, "symmetry": "A1g", "allowed_in": "Raman", "gruneisen_parameter": 1.33, "slope_cm-1_per_GPa": 7.7, "kinetic_energy_and_motion": "B 100%; stretches B–B"}], "bulk_modulus_GPa": 195, "percent_change_of_axes_for_1_percent_of_volume": {"a": 0.35, "c": 0.3}}, "ground_state": {"method": "r²SCAN", "program": "dft", "energy_above_hull_meV_per_atom": 0, "magnetic_order": "none"}, "notes_on_the_results": {"notes": ["If it's really a metal, free electrons largely hide the infrared lines.", "A separate calculation of its harmonic spectrum, by frozen waves, found no imaginary mode at its own wavevectors."]}, "run_times": {"this_property": ["r²SCAN relaxation in a fixed cell, 5 runs (24 atoms, 384 k-points): from 17 s (3 steps) to 21 s (4 steps) on 16 vCPUs (AMD EPYC), summing to 93 s.", "r²SCAN DFPT Γ-point phonons with their ground state, 3 runs (24 atoms, 384 k-points): 39 to 46 min each on 16 vCPUs (AMD EPYC), summing to 2.1 h.", "Together these used 34 vCPU-hours."]}}